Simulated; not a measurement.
{"formula": "Hf2CuP", "space_group": "P2_1/m", "property": "electric field gradients and quadrupole couplings", "method": {"name": "r²SCAN", "program": "dft", "known_error": "In our tests on 74 crystals, 83 quadrupole couplings of various elements lay typically 10% from the measured ones, and within 25% four times in five, though small ones can be far off."}, "notes": ["The gradients are for atoms at rest. Vzz is the tensor's principal value of largest size. A coupling is the size of eQVzz/h, for the isotope's tabulated quadrupole moment Q (Stone, IAEA, INDC(NDS)-0833, 2021). A site's number counts its element's sites in the structure's order.", "Spin–orbit coupling is left out, which can move the gradients at and beside Hf. In our tests it moved some heavy elements' by next to nothing, and Bi's in Bi₂Se₃ by over half."], "caution": "Some of these results are doubtful; see the notes after them.", "values": {"sites": {"Hf1": {"Vzz_1e21_V_per_m2": 7.91, "asymmetry": 0.4, "isotope": "177Hf", "quadrupole_coupling_size_MHz": 645, "highest_NQR_line_MHz": 136}, "Hf2": {"Vzz_1e21_V_per_m2": 6.32, "asymmetry": 0.74, "isotope": "177Hf", "quadrupole_coupling_size_MHz": 515, "highest_NQR_line_MHz": 104}, "Cu": {"Vzz_1e21_V_per_m2": 3.68, "asymmetry": 0.67, "Vzz_axis": "along b", "isotope": "63Cu", "quadrupole_coupling_size_MHz": 19.6, "highest_NQR_line_MHz": 10.5}, "P": {"Vzz_1e21_V_per_m2": 1.4, "asymmetry": 0.12}}}, "structure": {"cell": {"a": 5.211, "b": 3.591, "c": 7.47, "beta": 110.14}, "sites": [["Hf", "2e", 0.2185, 0.25, 0.4249], ["Hf", "2e", 0.724, 0.25, 0.928], ["Cu", "2e", 0.6395, 0.25, 0.2866], ["P", "2e", 0.1378, 0.25, 0.7904]], "relaxed_in": "r²SCAN", "starting_structure": "a calculated one, made by putting other elements into a structure from the Materials Project or the Crystallography Open Database and relaxing it with the learned potential PET-OMat"}, "ground_state": {"method": "r²SCAN", "program": "dft", "energy_above_hull_meV_per_atom": 0, "magnetic_order": "none"}, "notes_on_the_results": {"notes": ["By Löwdin's projections, Cu's d orbitals hold 9.59 electrons, and dxy + dx²−y² − (dxz + dyz)/2 − dz² is 0.00, with z along the axis of Vzz. These counts move charge from anions to cations, so they compare only between sites with like neighbours, and to about 0.03 electron. A positive imbalance makes Vzz more positive, but uneven p orbitals, which aren't counted, often outweigh it.", "At Hf1, Hf2 and P, a coarser mesh of k-points may change the gradient by up to a quarter, or by 0.04 × 10²¹ V/m² where it is small."]}, "run_times": {"this_property": ["r²SCAN single point with electric field gradients, 2 runs (8 atoms): 26 s (1,404 k-points) and 47 s (3,024 k-points) on 16 vCPUs (AMD EPYC).", "r²SCAN single point (8 atoms, 672 k-points): 24 s on 16 vCPUs (AMD EPYC).", "Together these used 26 vCPU-minutes."]}}